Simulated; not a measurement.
{"material": "amorphous P₀.₈Sc₀.₂O₂.₃ on GaN", "family": "amorphous insulators on GaN and silicon carbide", "design": {"channel": "GaN", "host": "P", "guest": "Sc", "share": 0.2, "nitrogen": 0}, "what": "one cell of amorphous P₀.₈Sc₀.₂O₂.₃", "formula": "Sc7O78P27", "method": "Quenched from the melt with the learned potential PET-MAD, which also gave the vibrations, and relaxed with its cell in r²SCAN (our DFT code). The gap with vibrations is from one snapshot, so its difference from the gap at rest is noisy. A gap is at Γ. It passes over one filled level for every 20 anions, and up to as many empty ones that are spread over fewer than ten atoms. The optical permittivity is from r²SCAN in VASP.", "check_against_measurements": {"summary": "Barriers for holes were compared with 18 photoemission values from three groups, mostly of simple oxides on GaN. A change of insulator within one group's values was 0.63 eV off, against 1.03 eV for predicting no change, but among the metal oxides alone it was hardly better than predicting no change. Barriers for electrons failed the same check (1.6 eV off, no better than no change), and oxynitrides, the interface's own dipole and the other properties are unchecked.", "properties": {"barrier for holes": {"bar": "missed, with an error in a change of 0.63 eV, where 0.5 was allowed and predicting no change gives 1.03", "least_change_taken_as_resolved": "0.65 eV"}}, "failed": {"barrier for electrons": "an error in a change of 1.63 eV, against a bar of 0.50 and 1.60 for predicting no change"}}, "known_limit": "Against 12 measured cases on GaN and SiC, ten of this method's conduction edges were within about 0.8 eV, as often high as low. MgO's was about 3 eV too low, and that of an oxide of Al and Ti 1.5 eV too high. So a change in the barrier for electrons between insulators was no better than predicting none.", "caveats": ["By our own rule, a cell is partly crystallised if its cations' strongest Bragg peak is over half a perfect crystal's. Glassy ones have 0.15 to 0.4 of it, and some lie between.", "The hybrid's gaps of these glasses can miss those of real films by about 2 eV either way. Silica's is 9.9 eV against a measured 8.9 (Afanas'ev and Stesmans, 2000), and MgO's barriers on GaN are 2.3 eV for holes and 0.1 for electrons, against a measured 1.2 and 2.8 (Supardan and colleagues, 2019)."], "quench_ps": 13.8, "partly_crystallised": false, "density_g_cm3": 2.135, "optical_permittivity_zz": 2.236, "gap_ev": {"r2scan": 4.644, "hse06": 6.112, "dielectric_dependent_pbe0": 9.199, "dielectric_dependent_pbe0_with_vibrations": 8.716}, "cations": {"P": {"anions_around": 4.0, "median_bond_angstrom": 1.552}, "Sc": {"anions_around": 6.0, "median_bond_angstrom": 2.124}}, "largest_force_left_ev_angstrom": 0.148, "structure_from_learned_potential": {"lattice_angstrom": [[12.521, 0.0, 0.0], [0.0, 12.521, 0.0], [0.0, 0.0, 12.521]], "sites_fractional": [["O", 0.2232, 0.6404, 0.8051], ["O", 0.2357, 0.4481, 0.6758], ["O", 0.0197, 0.5979, 0.5744], ["O", 0.8108, 0.8609, 0.8173], ["P", 0.3098, 0.0839, 0.2717], ["P", 0.6561, 0.1729, 0.3277], ["P", 0.1028, 0.6811, 0.5864], ["P", 0.9183, 0.7643, 0.1062], ["O", 0.9658, 0.6576, 0.0965], ["O", 0.6288, 0.4923, 0.5531], ["O", 0.2822, 0.3171, 0.4625], ["P", 0.6767, 0.5741, 0.6316], ["O", 0.4526, 0.4866, 0.6412], ["O", 0.1036, 0.1487, 0.823], ["O", 0.4438, 0.6778, 0.7654], ["O", 0.5148, 0.3189, 0.5376], ["P", 0.1428, 0.3587, 0.102], ["O", 0.0907, 0.9248, 0.3941], ["O", 0.6385, 0.1209, 0.4488], ["P", 0.8388, 0.2031, 0.589], ["O", 0.2787, 0.9837, 0.3539], ["P", 0.5504, 0.7311, 0.7525], ["O", 0.7845, 0.6086, 0.5919], ["P", 0.177, 0.3496, 0.7041], ["O", 0.178, 0.8579, 0.2244], ["O", 0.0801, 0.3637, 0.7739], ["P", 0.7982, 0.3138, 0.0098], ["O", 0.9115, 0.8679, 0.4879], ["O", 0.7263, 0.26, 0.5735], ["O", 0.1419, 0.1623, 0.4483], ["O", 0.0894, 0.3588, 0.4222], ["O", 0.9408, 0.6616, 0.3495], ["O", 0.2498, 0.7915, 0.3994], ["P", 0.3056, 0.7569, 0.5095], ["O", 0.0579, 0.439, 0.0763], ["O", 0.4096, 0.709, 0.498], ["O", 0.4614, 0.4713, 0.4347], ["O", 0.8428, 0.7928, 0.0088], ["O", 0.2537, 0.0704, 0.719], ["P", 0.372, 0.3568, 0.1202], ["Sc", 0.9151, 0.4988, 0.1377], ["Sc", 0.4329, 0.3114, 0.382], ["O", 0.7594, 0.712, 0.3815], ["O", 0.3778, 0.1558, 0.3394], ["O", 0.7843, 0.0897, 0.5863], ["O", 0.91, 0.2189, 0.4877], ["O", 0.363, 0.2434, 0.0852], ["O", 0.2054, 0.1305, 0.2282], ["Sc", 0.345, 0.5524, 0.7426], ["O", 0.6933, 0.3204, 0.9613], ["Sc", 0.2591, 0.1195, 0.0701], ["P", 0.2248, 0.1495, 0.807], ["O", 0.9578, 0.0534, 0.0714], ["O", 0.3736, 0.4753, 0.8751], ["O", 0.8958, 0.1177, 0.8862], ["O", 0.8498, 0.7785, 0.2089], ["O", 0.6284, 0.6797, 0.845], ["Sc", 0.8822, 0.6987, 0.4953], ["P", 0.0308, 0.9558, 0.0355], ["O", 0.7614, 0.5551, 0.9323], ["O", 0.1339, 0.3374, 0.2312], ["P", 0.8502, 0.8855, 0.922], ["O", 0.2002, 0.8422, 0.8228], ["P", 0.2011, 0.8887, 0.3332], ["O", 0.2853, 0.1299, 0.9078], ["O", 0.6627, 0.0868, 0.2507], ["O", 0.0697, 0.7665, 0.4997], ["Sc", 0.9795, 0.25, 0.8261], ["O", 0.975, 0.9191, 0.9275], ["O", 0.4515, 0.4202, 0.0467], ["O", 0.4946, 0.3101, 0.8736], ["P", 0.0293, 0.8891, 0.4972], ["P", 0.5042, 0.4396, 0.5428], ["O", 0.2854, 0.8492, 0.5854], ["O", 0.8978, 0.3225, 0.9387], ["P", 0.8331, 0.6764, 0.2929], ["O", 0.3605, 0.0363, 0.1713], ["O", 0.8999, 0.0634, 0.3508], ["O", 0.8017, 0.585, 0.2216], ["P", 0.6615, 0.1436, 0.5676], ["P", 0.1746, 0.2696, 0.4796], ["O", 0.1349, 0.2911, 0.6001], ["P", 0.8603, 0.092, 0.996], ["P", 0.4697, 0.414, 0.9174], ["P", 0.1464, 0.7311, 0.8214], ["O", 0.2552, 0.266, 0.7595], ["O", 0.0544, 0.7176, 0.8923], ["O", 0.1426, 0.9855, 0.0298], ["O", 0.6839, 0.5172, 0.7449], ["P", 0.0398, 0.352, 0.3105], ["O", 0.56, 0.846, 0.7469], ["O", 0.7763, 0.2298, 0.3441], ["P", 0.6656, 0.5607, 0.8666], ["O", 0.8066, 0.18, 0.0583], ["O", 0.1401, 0.2526, 0.0481], ["O", 0.222, 0.6589, 0.5547], ["O", 0.7944, 0.9827, 0.9875], ["P", 0.887, 0.1769, 0.3657], ["O", 0.6052, 0.674, 0.6463], ["O", 0.9, 0.2356, 0.6836], ["O", 0.068, 0.949, 0.5932], ["O", 0.9724, 0.4459, 0.2836], ["O", 0.9707, 0.2466, 0.3015], ["O", 0.8238, 0.374, 0.1128], ["O", 0.5826, 0.2663, 0.3232], ["Sc", 0.2005, 0.9276, 0.6903], ["O", 0.0006, 0.8603, 0.1124], ["O", 0.2559, 0.4133, 0.0946], ["O", 0.5658, 0.5024, 0.9103], ["O", 0.3956, 0.3789, 0.2345], ["O", 0.0974, 0.7462, 0.6912], ["O", 0.5838, 0.1156, 0.6479]]}, "structure_after_r2scan": {"lattice_angstrom": [[12.79, -0.28, -0.182], [-0.28, 12.252, 0.239], [-0.182, 0.239, 11.918]], "sites_fractional": [["O", 0.2881, 0.7407, 0.8129], ["O", 0.2352, 0.5063, 0.7019], ["O", 0.9924, 0.6495, 0.6036], ["O", 0.8654, 0.8035, 0.7735], ["P", 0.2903, 0.0851, 0.2778], ["P", 0.6346, 0.1685, 0.3408], ["P", 0.0775, 0.7255, 0.6408], ["P", 0.9215, 0.7393, 0.0868], ["O", 0.9541, 0.6282, 0.0669], ["O", 0.6213, 0.4644, 0.5752], ["O", 0.2673, 0.3465, 0.4437], ["P", 0.6872, 0.5423, 0.6484], ["O", 0.45, 0.5092, 0.645], ["O", 0.1335, 0.1508, 0.7588], ["O", 0.4994, 0.6989, 0.7855], ["O", 0.4722, 0.3192, 0.5632], ["P", 0.1213, 0.356, 0.0793], ["O", 0.0881, 0.8574, 0.3972], ["O", 0.6395, 0.1089, 0.4685], ["P", 0.8489, 0.1809, 0.5994], ["O", 0.2472, 0.9826, 0.3619], ["P", 0.6108, 0.7301, 0.7639], ["O", 0.7936, 0.5583, 0.6008], ["P", 0.1855, 0.395, 0.715], ["O", 0.1917, 0.8334, 0.2205], ["O", 0.097, 0.3809, 0.7947], ["P", 0.7872, 0.2759, 0.9668], ["O", 0.9088, 0.8423, 0.4717], ["O", 0.742, 0.2434, 0.5955], ["O", 0.1662, 0.1766, 0.519], ["O", 0.0708, 0.328, 0.4106], ["O", 0.9266, 0.628, 0.3605], ["O", 0.2678, 0.7856, 0.412], ["P", 0.2817, 0.7888, 0.5446], ["O", 0.0366, 0.4309, 0.0468], ["O", 0.3731, 0.7288, 0.5857], ["O", 0.469, 0.4761, 0.4343], ["O", 0.8506, 0.787, 0.9888], ["O", 0.3058, 0.1145, 0.6929], ["P", 0.3461, 0.369, 0.1237], ["Sc", 0.8831, 0.4685, 0.1006], ["Sc", 0.421, 0.312, 0.391], ["O", 0.7509, 0.686, 0.3633], ["O", 0.3581, 0.1539, 0.3548], ["O", 0.7859, 0.0667, 0.6091], ["O", 0.898, 0.1964, 0.4813], ["O", 0.3421, 0.2541, 0.0883], ["O", 0.192, 0.1357, 0.228], ["Sc", 0.3692, 0.6133, 0.7321], ["O", 0.6855, 0.3083, 0.9218], ["Sc", 0.2458, 0.1211, 0.0624], ["P", 0.2528, 0.1779, 0.7803], ["O", 0.8901, 0.9958, 0.092], ["O", 0.3883, 0.5268, 0.8761], ["O", 0.9638, 0.1059, 0.9244], ["O", 0.863, 0.751, 0.1969], ["O", 0.6792, 0.6651, 0.8619], ["Sc", 0.8585, 0.6808, 0.4976], ["P", 0.083, 0.8839, 0.9988], ["O", 0.7746, 0.5213, 0.9665], ["O", 0.1078, 0.3189, 0.2104], ["P", 0.8773, 0.8606, 0.8773], ["O", 0.1845, 0.9184, 0.7803], ["P", 0.1993, 0.8671, 0.3351], ["O", 0.286, 0.1532, 0.8988], ["O", 0.613, 0.0858, 0.2593], ["O", 0.0559, 0.8474, 0.6089], ["Sc", 0.009, 0.2419, 0.8416], ["O", 0.9996, 0.8932, 0.9004], ["O", 0.4293, 0.4407, 0.0574], ["O", 0.4646, 0.3353, 0.8784], ["P", 0.013, 0.8993, 0.4889], ["P", 0.492, 0.4418, 0.5549], ["O", 0.2618, 0.9024, 0.5764], ["O", 0.8818, 0.3038, 0.8908], ["P", 0.8294, 0.6455, 0.2837], ["O", 0.3405, 0.0377, 0.1774], ["O", 0.855, 0.0362, 0.3497], ["O", 0.796, 0.5552, 0.208], ["P", 0.6701, 0.1258, 0.5934], ["P", 0.171, 0.2961, 0.4917], ["O", 0.1355, 0.3607, 0.5957], ["P", 0.8703, 0.0569, 0.9866], ["P", 0.4588, 0.4415, 0.9257], ["P", 0.1945, 0.8043, 0.8247], ["O", 0.27, 0.3068, 0.7466], ["O", 0.1595, 0.7986, 0.9535], ["O", 0.1364, 0.9863, 0.0302], ["O", 0.6893, 0.4887, 0.7714], ["P", 0.0172, 0.3258, 0.2927], ["O", 0.6507, 0.8415, 0.7469], ["O", 0.7589, 0.2188, 0.3346], ["P", 0.6818, 0.5389, 0.893], ["O", 0.7832, 0.1418, 0.9861], ["O", 0.1246, 0.253, 0.0143], ["O", 0.1823, 0.7066, 0.5829], ["O", 0.8208, 0.9678, 0.892], ["P", 0.8599, 0.1533, 0.3581], ["O", 0.6393, 0.6561, 0.6549], ["O", 0.9292, 0.2078, 0.6851], ["O", 0.035, 0.016, 0.5124], ["O", 0.9506, 0.4185, 0.2644], ["O", 0.9515, 0.2137, 0.2879], ["O", 0.8231, 0.3187, 0.0831], ["O", 0.572, 0.2677, 0.3519], ["Sc", 0.1794, 0.0364, 0.6277], ["O", 0.0217, 0.8197, 0.0945], ["O", 0.2324, 0.4185, 0.0846], ["O", 0.5754, 0.5049, 0.9423], ["O", 0.3658, 0.389, 0.2443], ["O", 0.0974, 0.727, 0.7698], ["O", 0.5942, 0.1019, 0.6781]]}, "run_times": ["r²SCAN and HSE06 on the channel's crystal in our DFT code (4 atoms): 11 s on 16 vCPUs (Intel Xeon).", "melt, quench and vibrations of the glass with PET-MAD, 6 runs (112 atoms): 2,142 to 3,061 s each on 4 vCPUs (AMD EPYC).", "r²SCAN relaxation of the glass in our DFT code, 5 runs (112 atoms): 196 to 743 s each on 16 vCPUs (AMD EPYC, Intel Xeon).", "levels of the glass in our DFT code, once with HSE06 and twice with dielectric-dependent PBE0, 5 runs (112 atoms): 290 to 446 s each on 16 vCPUs (AMD EPYC, Intel Xeon).", "r²SCAN relaxation of the glass in our DFT code, with no result: 1,686 s on 16 vCPUs (Intel Xeon).", "melt and quench of the insulator on the channel with PET-MAD, 10 runs (289 atoms): 898 to 2,564 s each on 16 vCPUs (AMD EPYC, Intel Xeon).", "r²SCAN relaxation of the stack in our DFT code, 10 runs (379 atoms): 426 to 1,773 s each on 16 vCPUs (AMD EPYC, Intel Xeon)."]}